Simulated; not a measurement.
{"material": "Tl(0001) on CoSi₂(110) (fluorite structure)", "family": "metal films on silicides and a germanide", "design": {"metal": "Tl(0001)", "substrate": "CoSi2(110)"}, "interface": "Tl(0001) on CoSi₂(110) (fluorite structure)", "metal_structure": "hcp", "model": "A clean film on a clean face, at 0 K. It is strained to a common cell with at least six of its atoms to a layer, and never to a smaller one or a multiple of that, even where the two lattices match, so it usually meets the face at many different sites. The work of adhesion is the work to part them, or twice the metal's surface energy if that is less. The contact angle follows from it by the Young–Dupré equation.", "method": "r²SCAN+rVV10 with PAW at 450 eV, in the DFT code. The learned potential PET-MAD searched for the face's reconstruction and the film's placing, and DFT relaxed the lowest that it found, with the ceramic's lower half held and the film's outer layers rigid. There is no dipole correction. Each material's crystal and surface energy, and an insulator's band edges, were calculated once beforehand, and aren't among this design's timed runs.", "check_against_measurements": {"summary": "No measurement of wetting was found for these crystals, so the values are unchecked. On insulating oxides and halides, the same method's changes were 0.73 J/m² off, against 0.84 for predicting none.", "properties": {}}, "work_of_adhesion_J_per_m2": 0.94, "work_to_part_J_per_m2": 1.46, "work_to_part_before_sides_relax_J_per_m2": 1.67, "work_to_part_by_PET_MAD_J_per_m2": 1.16, "given_back_as_sides_relax_J_per_m2": {"film": 0.19, "ceramic": 0.02}, "contact_angle_degrees": 0, "metal_surface_energy_J_per_m2": 0.47, "ceramic_surface_energy_mean_of_both_faces_J_per_m2": 2.19, "first_layer_above_highest_ceramic_atom_angstrom": 2.34, "first_layer_to_nearest_ceramic_atom": {"Tl–Si": {"least_angstrom": 2.89, "mean_angstrom": 2.98, "film_atoms": 11, "film_atoms_near_the_least": 11, "near_means_within_angstrom": 0.35}, "Tl–Co": {"least_angstrom": 2.77, "mean_angstrom": 2.94, "film_atoms": 11, "film_atoms_near_the_least": 9, "near_means_within_angstrom": 0.35}}, "in_the_top_angstrom_of_a_cell_of_the_bare_face": "1 Co and 2 Si", "area_angstrom2": 119.5, "film_principal_strains": [0.0484, -0.0169], "angle_as_laid_between_film_shortest_in_plane_bond_and_face_shortest_repeat_degrees": 8.0, "k_mesh": [3, 2, 1], "crystals": ["CoSi₂ is indexed in Fm-3m, with a = 5.308 Å, as DFT relaxed it. It started from the Crystallography Open Database's entry 1008148, which PET-MAD relaxed first."], "structure_relaxed_by_PET_MAD": {"cell_angstrom": [[7.506, 5.308, 0.0], [-7.506, 10.615, 0.0], [0.0, 0.0, 29.552]], "elements": ["Si", "Si", "Si", "Si", "Si", "Si", "Si", "Si", "Si", "Si", "Si", "Si", "Co", "Co", "Co", "Co", "Co", "Co", "Si", "Si", "Si", "Si", "Si", "Si", "Si", "Si", "Si", "Si", "Si", "Si", "Co", "Co", "Co", "Co", "Co", "Co", "Si", "Si", "Si", "Si", "Si", "Si", "Si", "Si", "Si", "Si", "Si", "Si", "Co", "Co", "Co", "Co", "Co", "Co", "Si", "Si", "Si", "Si", "Si", "Si", "Si", "Si", "Si", "Si", "Si", "Si", "Co", "Co", "Co", "Co", "Co", "Co", "Si", "Si", "Si", "Si", "Si", "Si", "Si", "Si", "Si", "Si", "Si", "Si", "Co", "Co", "Co", "Co", "Co", "Co", "Tl", "Tl", "Tl", "Tl", "Tl", "Tl", "Tl", "Tl", "Tl", "Tl", "Tl", "Tl", "Tl", "Tl", "Tl", "Tl", "Tl", "Tl", "Tl", "Tl", "Tl", "Tl", "Tl", "Tl", "Tl", "Tl", "Tl", "Tl", "Tl", "Tl", "Tl", "Tl", "Tl", "Tl", "Tl", "Tl", "Tl", "Tl", "Tl", "Tl", "Tl", "Tl", "Tl", "Tl"], "positions_angstrom": [[-1.87, 9.302, 5.572], [5.636, 3.995, 5.572], [1.883, 3.995, 5.572], [1.883, 9.302, 5.572], [-5.623, 9.302, 5.572], [-1.87, 3.995, 5.572], [-1.87, 6.629, 5.571], [-1.87, 11.936, 5.571], [-5.623, 11.936, 5.571], [1.883, 6.629, 5.571], [1.883, 11.936, 5.571], [5.636, 6.629, 5.571], [-3.746, 5.311, 5.5], [-3.746, 10.619, 5.5], [-7.499, 10.619, 5.5], [0.007, 5.311, 5.5], [0.007, 10.619, 5.5], [3.76, 5.311, 5.5], [-3.749, 6.624, 7.375], [-3.749, 11.932, 7.375], [0.004, 1.316, 7.375], [0.004, 6.624, 7.375], [0.004, 11.932, 7.375], [3.757, 6.624, 7.375], [-3.749, 9.303, 7.374], [3.757, 3.996, 7.374], [0.004, 3.996, 7.374], [0.004, 9.303, 7.374], [0.004, 14.611, 7.374], [3.757, 9.303, 7.374], [-1.873, 7.964, 7.408], [-1.873, 13.272, 7.408], [1.88, 2.656, 7.408], [1.88, 7.964, 7.408], [-5.626, 7.964, 7.408], [-1.873, 2.656, 7.408], [-1.876, 9.288, 9.267], [5.63, 3.981, 9.267], [1.877, 3.981, 9.267], [1.877, 9.288, 9.267], [-5.63, 9.288, 9.267], [-1.876, 3.981, 9.267], [-1.876, 6.635, 9.267], [-1.876, 11.942, 9.267], [1.877, 1.327, 9.267], [1.877, 6.635, 9.267], [1.877, 11.942, 9.267], [5.63, 6.635, 9.267], [-3.753, 5.308, 9.267], [-3.753, 10.616, 9.267], [0.0, 0.0, 9.267], [-0.0, 5.308, 9.267], [-0.0, 10.616, 9.267], [3.753, 5.308, 9.267], [-3.758, 6.611, 11.174], [-3.752, 11.911, 11.185], [0.001, 1.297, 11.182], [-0.005, 6.616, 11.162], [-0.001, 11.916, 11.181], [3.751, 6.611, 11.168], [-3.752, 9.312, 11.178], [3.758, 3.995, 11.16], [0.002, 4.001, 11.169], [-0.003, 9.315, 11.181], [0.006, 14.614, 11.168], [3.753, 9.316, 11.181], [-1.88, 7.962, 11.127], [-1.876, 13.264, 11.128], [1.876, 2.648, 11.141], [1.874, 7.963, 11.136], [-5.631, 7.959, 11.123], [-1.879, 2.652, 11.15], [-1.869, 9.266, 12.97], [5.643, 3.993, 12.958], [1.887, 4.0, 12.954], [1.878, 9.278, 12.96], [-5.618, 9.276, 12.969], [-1.869, 3.994, 12.964], [-1.888, 6.622, 12.959], [-1.887, 11.957, 12.967], [-5.636, 11.948, 12.968], [1.867, 6.613, 12.952], [1.861, 11.954, 12.97], [5.62, 6.615, 12.961], [-3.772, 5.32, 13.108], [-3.746, 10.603, 13.118], [-7.492, 10.597, 13.103], [-0.008, 5.315, 13.081], [-0.009, 10.621, 13.116], [3.756, 5.297, 13.08], [-1.756, 10.59, 15.674], [3.751, 13.052, 15.216], [1.586, 10.246, 15.68], [-3.561, 13.908, 15.297], [-5.104, 10.928, 15.69], [0.048, 13.492, 15.219], [-4.139, 17.365, 15.49], [-6.955, 14.55, 15.532], [-0.828, 16.887, 15.66], [-7.638, 17.956, 15.31], [-2.695, 20.316, 15.694], [2.297, 11.829, 18.506], [0.161, 8.833, 18.538], [5.684, 11.32, 18.434], [0.858, 15.154, 18.501], [-1.122, 12.322, 18.523], [4.27, 14.67, 18.546], [-0.492, 18.569, 18.526], [-2.519, 15.646, 18.39], [2.953, 18.128, 18.486], [-3.944, 18.96, 18.534], [-5.924, 16.128, 18.362], [0.08, 10.774, 21.294], [5.539, 13.187, 21.294], [3.492, 10.292, 21.294], [-1.285, 14.152, 21.294], [-3.332, 11.257, 21.294], [2.127, 13.669, 21.294], [-2.65, 17.53, 21.294], [-4.697, 14.634, 21.294], [0.762, 17.047, 21.294], [-6.062, 18.012, 21.294], [-0.602, 20.425, 21.294], [1.9, 11.578, 24.052], [-0.148, 8.683, 24.052], [5.312, 11.096, 24.052], [0.535, 14.956, 24.052], [-1.512, 12.061, 24.052], [3.947, 14.474, 24.052], [-0.83, 18.334, 24.052], [-2.877, 15.439, 24.052], [2.582, 17.851, 24.052], [-4.242, 18.816, 24.052], [-6.289, 15.921, 24.052]]}, "structure_relaxed_by_DFT": {"cell_angstrom": [[7.506, 5.308, 0.0], [-7.506, 10.615, 0.0], [0.0, 0.0, 29.552]], "elements": ["Si", "Si", "Si", "Si", "Si", "Si", "Si", "Si", "Si", "Si", "Si", "Si", "Co", "Co", "Co", "Co", "Co", "Co", "Si", "Si", "Si", "Si", "Si", "Si", "Si", "Si", "Si", "Si", "Si", "Si", "Co", "Co", "Co", "Co", "Co", "Co", "Si", "Si", "Si", "Si", "Si", "Si", "Si", "Si", "Si", "Si", "Si", "Si", "Co", "Co", "Co", "Co", "Co", "Co", "Si", "Si", "Si", "Si", "Si", "Si", "Si", "Si", "Si", "Si", "Si", "Si", "Co", "Co", "Co", "Co", "Co", "Co", "Si", "Si", "Si", "Si", "Si", "Si", "Si", "Si", "Si", "Si", "Si", "Si", "Co", "Co", "Co", "Co", "Co", "Co", "Tl", "Tl", "Tl", "Tl", "Tl", "Tl", "Tl", "Tl", "Tl", "Tl", "Tl", "Tl", "Tl", "Tl", "Tl", "Tl", "Tl", "Tl", "Tl", "Tl", "Tl", "Tl", "Tl", "Tl", "Tl", "Tl", "Tl", "Tl", "Tl", "Tl", "Tl", "Tl", "Tl", "Tl", "Tl", "Tl", "Tl", "Tl", "Tl", "Tl", "Tl", "Tl", "Tl", "Tl"], "positions_angstrom": [[-1.87, 9.302, 5.572], [5.636, 3.995, 5.572], [1.883, 3.995, 5.572], [1.883, 9.302, 5.572], [-5.623, 9.302, 5.572], [-1.87, 3.995, 5.572], [-1.87, 6.629, 5.571], [-1.87, 11.936, 5.571], [-5.623, 11.936, 5.571], [1.883, 6.629, 5.571], [1.883, 11.936, 5.571], [5.636, 6.629, 5.571], [-3.746, 5.311, 5.5], [-3.746, 10.619, 5.5], [-7.499, 10.619, 5.5], [0.007, 5.311, 5.5], [0.007, 10.619, 5.5], [3.76, 5.311, 5.5], [-3.749, 6.624, 7.375], [-3.749, 11.932, 7.375], [0.004, 1.316, 7.375], [0.004, 6.624, 7.375], [0.004, 11.932, 7.375], [3.757, 6.624, 7.375], [-3.749, 9.303, 7.374], [3.757, 3.996, 7.374], [0.004, 3.996, 7.374], [0.004, 9.303, 7.374], [0.004, 14.611, 7.374], [3.757, 9.303, 7.374], [-1.873, 7.964, 7.408], [-1.873, 13.272, 7.408], [1.88, 2.656, 7.408], [1.88, 7.964, 7.408], [-5.626, 7.964, 7.408], [-1.873, 2.656, 7.408], [-1.876, 9.288, 9.267], [5.63, 3.981, 9.267], [1.877, 3.981, 9.267], [1.877, 9.288, 9.267], [-5.63, 9.288, 9.267], [-1.876, 3.981, 9.267], [-1.876, 6.635, 9.267], [-1.876, 11.942, 9.267], [1.877, 1.327, 9.267], [1.877, 6.635, 9.267], [1.877, 11.942, 9.267], [5.63, 6.635, 9.267], [-3.753, 5.308, 9.267], [-3.753, 10.616, 9.267], [0.0, 0.0, 9.267], [0.0, 5.308, 9.267], [0.0, 10.616, 9.267], [3.753, 5.308, 9.267], [-3.757, 6.616, 11.152], [-3.754, 11.917, 11.171], [-0.006, 1.303, 11.165], [-0.006, 6.617, 11.147], [-0.001, 11.919, 11.165], [3.747, 6.617, 11.152], [-3.753, 9.316, 11.166], [3.755, 3.996, 11.145], [0.0, 4.0, 11.155], [-0.003, 9.32, 11.175], [0.004, 14.617, 11.152], [3.753, 9.315, 11.168], [-1.877, 7.962, 11.134], [-1.876, 13.271, 11.13], [1.874, 2.652, 11.135], [1.872, 7.961, 11.138], [-5.629, 7.965, 11.132], [-1.88, 2.652, 11.142], [-1.88, 9.26, 12.958], [5.644, 3.986, 12.966], [1.883, 3.985, 12.968], [1.872, 9.27, 12.946], [-5.622, 9.276, 12.968], [-1.881, 3.976, 12.965], [-1.889, 6.637, 12.971], [-1.88, 11.986, 12.967], [-5.633, 11.968, 12.962], [1.863, 6.626, 12.973], [1.867, 11.97, 12.97], [5.623, 6.638, 12.976], [-3.777, 5.32, 13.09], [-3.743, 10.62, 13.117], [-7.49, 10.613, 13.086], [-0.015, 5.309, 13.064], [-0.013, 10.628, 13.124], [3.756, 5.304, 13.055], [-1.76, 10.569, 15.619], [3.754, 13.009, 15.24], [1.426, 10.236, 15.631], [-3.612, 13.993, 15.3], [-4.944, 10.948, 15.648], [0.071, 13.501, 15.232], [-3.98, 17.395, 15.419], [-7.137, 14.542, 15.48], [-0.651, 16.788, 15.626], [-7.585, 17.868, 15.317], [-2.881, 20.418, 15.643], [2.12, 11.769, 18.365], [0.022, 8.788, 18.408], [5.576, 11.264, 18.314], [0.814, 15.137, 18.344], [-1.298, 12.34, 18.342], [4.163, 14.561, 18.391], [-0.646, 18.558, 18.41], [-2.58, 15.655, 18.206], [2.801, 18.139, 18.37], [-4.091, 18.95, 18.414], [-5.999, 16.111, 18.209], [0.145, 10.791, 21.034], [5.604, 13.203, 21.034], [3.556, 10.308, 21.034], [-1.22, 14.168, 21.034], [-3.267, 11.273, 21.034], [2.192, 13.686, 21.034], [-2.585, 17.546, 21.034], [-4.632, 14.651, 21.034], [0.827, 17.064, 21.034], [-5.997, 18.029, 21.034], [-0.538, 20.441, 21.034], [1.964, 11.595, 23.792], [-0.083, 8.7, 23.792], [5.376, 11.112, 23.792], [0.6, 14.973, 23.792], [-1.448, 12.078, 23.792], [4.012, 14.49, 23.792], [-0.765, 18.35, 23.792], [-2.812, 15.455, 23.792], [2.647, 17.868, 23.792], [-4.177, 18.833, 23.792], [-6.224, 15.938, 23.792]]}, "work_of_adhesion_is_capped": "The calculated work to part is larger than the metal's own work of cohesion, so the work of adhesion is the latter. The work to part is the interface's, and a margin of under about 0.1 J/m² doesn't settle which would break first.", "run_times": ["search of a film's placings with PET-MAD (134 atoms): 105 s on 16 vCPUs (AMD EPYC).", "r²SCAN+rVV10 relaxation of a slab, 5 runs (44 to 134 atoms): 35 to 400 s each on 16 vCPUs (AMD EPYC)."]}